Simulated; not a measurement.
{"material": "amorphous SiO₂/largely crystalline HfO₂ with an oxide layer of 50% Ba and 50% Te", "family": "dipole layers between amorphous silica and largely crystalline hafnia", "design": {"dopant": "Te", "codopant": "Ba", "share": 50}, "added_cations_1e14_per_cm2": {"Ba": 3.63, "Te": 3.63}, "method": "Learned potentials made this structure. NEP89 quenched the two films, and PET-MAD relaxed them, and then, with every mass set to 25 u, melted the middle of the stack at 5000 K, held it at 3200 K for 4.5 ps, cooled it to 1400 K in 9 ps and then to 100 K, and relaxed it. r²SCAN at 500 eV (PAW, Γ point, dipole correction) then relaxed it for up to 12 steps, towards 0.12 eV/Å. Atoms tagged 0 stayed where the potentials put them, and those tagged 2 moved as one body. The undoped stacks' and crystalline oxides' values were calculated beforehand in the DFT code, with the same PAW files. A threshold shift is the vacuum step of a blank, which is the same stack with a layer of HfO₂, less this stack's.", "check_against_measurements": "This method missed its check: for six elements, differences between mean shifts were 0.32 V off, where 0.25 was allowed and predicting no change gives 0.44. That supports a large change's direction, and not its size. The other quantities are unchecked. No measured shift was compared for Ba. No measured shift was compared for Te.", "limits": "There is no silicon channel, gate metal or fixed charge, and the layer was put at the interface by hand. The potentials have no explicit long-range electrostatics. PET-MAD's energies favour large dipoles more than r²SCAN's do, so it probably exaggerates differences between layers. The slab's free faces can set its gap. The melt's height is fixed by an assumed volume for each oxide, which the added thickness mostly repeats.", "note": "This is one small glass. Its step scatters from glass to glass by 0.6 to 1.2 V, depending on the layer, so only the mean of many is a prediction. A state's shares are as the DFT code divides it among the atoms, and another division would give other shares.", "zero_of_the_shifts": "The blank only adds HfO₂ to HfO₂, which should shift nothing, yet its vacuum step lies 0.26 ± 0.05 V from that of the stack with no layer, for an unknown cause. So the zero of these shifts is unsure by about that much, and those from the blank were mostly more negative than the measured ones.", "threshold_shift_of_all_cells_V": {"mean": -1.042, "standard_error": 0.08, "cells": 127, "mean_from_the_stack_with_no_layer": -0.766}, "r2SCAN": {"vacuum_step_hafnia_less_silica_eV": 0.648, "slab_gap_eV": 2.61, "highest_filled_state_shares": {"Si": 0.0, "O": 0.88, "Hf": 0.03, "Te": 0.07, "Ba": 0.02}, "lowest_empty_state_shares": {"Si": 0.02, "O": 0.46, "Hf": 0.01, "Te": 0.48, "Ba": 0.03}, "threshold_shift_V": -1.896, "largest_force_left_eV_per_angstrom": 0.039, "dopants": {"Ba": {"effective_coordination_number": 6.66, "oxygen_bond_angstrom": 2.772, "share_of_its_oxygens_on_Si": 0.14, "share_of_its_oxygens_on_Hf": 0.68}, "Te": {"effective_coordination_number": 3.16, "oxygen_bond_angstrom": 1.894, "share_of_its_oxygens_on_Si": 0.08, "share_of_its_oxygens_on_Hf": 0.62}}, "Si_O_Si_bridges": 47, "oxygens_on_one_Si": 2, "O_O_bonds": 0}, "structure_from_the_learned_potentials": {"cell_angstrom": [10.5, 10.5, 30.0], "elements": "Si O O O O O O Si O Si O O Si O Si Si O O O O O O O Si O Si Si Si O Si O O Si O Si O O O Si Si O O O O O O Si Si O O O O O O Si Si O O O O O Si Si O O O O Si O Si O Si Hf O O Hf O O Hf Hf Hf O O Hf O O Hf O O O O O O Hf Hf O O Hf O O O O O O O O Hf O O Hf O O Hf Hf O O Hf O O O O O O Hf O Hf O O O Hf O O O Hf Hf Hf Hf O O O O O Hf Hf Te Ba Te Ba O Te Ba O O O O O Te O O O O O Ba O", "tags": "11101010101011101001100101010110001111101001011000011100110100110100000121111222111222112121221211121112111222122122121122212111121221212121222211111111111111111111", "positions_angstrom": [[7.427, 3.977, 11.892], [2.638, 10.275, 11.357], [4.234, 5.646, 18.934], [4.388, 4.452, 6.189], [2.489, 7.612, 11.695], [7.135, 4.186, 6.122], [2.26, 2.426, 11.892], [8.097, 5.47, 6.498], [7.1, 2.419, 12.208], [2.338, 1.19, 5.933], [6.39, 1.245, 9.954], [5.652, 2.505, 7.566], [5.626, 7.33, 9.721], [7.038, 6.547, 9.964], [10.049, 5.205, 12.749], [0.326, 8.301, 8.558], [8.248, 8.506, 11.867], [5.387, 7.601, 8.167], [7.51, 8.94, 7.1], [6.553, 10.344, 12.352], [3.96, 5.917, 12.928], [2.685, 3.723, 7.901], [7.8, 0.941, 7.691], [1.46, 3.602, 11.054], [9.202, 10.196, 5.545], [6.197, 1.222, 11.574], [0.176, 9.542, 5.876], [3.274, 6.232, 11.461], [9.549, 5.746, 5.797], [3.213, 1.274, 11.211], [0.32, 5.439, 14.094], [5.148, 8.707, 5.905], [6.307, 1.23, 8.338], [0.181, 9.492, 7.49], [1.795, 8.927, 11.061], [5.901, 5.654, 14.747], [9.599, 8.109, 9.609], [4.401, 6.475, 10.336], [7.359, 5.159, 9.203], [5.132, 10.328, 6.161], [8.514, 4.604, 12.905], [1.743, 5.409, 5.961], [5.978, 4.854, 8.403], [2.407, 4.934, 11.02], [0.517, 6.892, 7.768], [3.377, 1.695, 9.647], [5.572, 6.057, 13.186], [0.481, 6.482, 6.194], [0.49, 7.967, 5.408], [2.345, 2.781, 5.476], [3.814, 0.568, 5.616], [5.837, 8.695, 10.565], [1.638, 8.674, 9.464], [0.15, 3.965, 11.855], [2.765, 4.144, 6.331], [6.256, 7.944, 6.836], [9.929, 6.486, 11.726], [6.058, 7.579, 12.908], [8.501, 5.274, 8.073], [4.636, 1.495, 11.927], [6.557, 0.323, 5.498], [7.849, 10.387, 6.429], [6.671, 8.776, 11.962], [0.317, 9.003, 11.731], [1.267, 0.123, 5.304], [1.093, 2.891, 9.642], [5.297, 0.058, 7.787], [2.272, 2.344, 8.647], [1.971, 1.234, 7.517], [5.749, 4.013, 7.012], [7.004, 6.656, 6.218], [9.624, 7.992, 11.24], [9.909, 2.236, 24.261], [4.521, 7.472, 20.667], [7.055, 3.981, 20.87], [0.342, 5.751, 20.575], [9.737, 0.504, 20.884], [3.511, 3.985, 24.688], [2.069, 7.484, 23.166], [4.66, 5.733, 24.254], [3.065, 4.029, 19.402], [6.934, 9.229, 19.008], [6.949, 2.107, 18.992], [9.907, 5.735, 24.27], [5.909, 5.734, 22.669], [5.951, 0.483, 24.635], [0.292, 2.246, 20.639], [1.793, 3.941, 21.031], [8.76, 7.486, 24.696], [6.99, 5.884, 19.038], [8.763, 0.492, 24.696], [1.788, 0.585, 20.968], [8.76, 3.984, 24.691], [4.658, 9.231, 24.26], [0.376, 9.228, 20.601], [0.659, 9.229, 22.684], [5.521, 2.882, 15.087], [8.257, 4.101, 19.051], [9.506, 2.103, 18.945], [0.702, 3.987, 24.634], [7.048, 7.523, 21.029], [4.266, 9.267, 18.902], [9.712, 3.986, 20.626], [3.187, 9.232, 22.872], [9.496, 9.261, 19.089], [1.725, 9.237, 19.132], [2.954, 7.48, 19.192], [8.438, 2.237, 22.872], [0.703, 0.485, 24.634], [7.324, 7.486, 23.162], [6.122, 4.885, 12.215], [3.511, 7.483, 24.686], [9.91, 9.235, 24.271], [5.638, 5.741, 20.525], [8.437, 9.238, 22.885], [3.183, 5.734, 22.871], [8.296, 0.439, 19.37], [0.666, 2.234, 22.678], [4.504, 3.986, 20.833], [7.044, 0.467, 21.028], [0.657, 5.738, 22.682], [3.19, 2.232, 22.877], [5.952, 3.99, 24.634], [5.642, 2.233, 20.531], [3.512, 0.482, 24.69], [5.622, 9.21, 20.547], [1.79, 3.696, 16.676], [1.499, 2.436, 18.948], [4.11, 2.251, 19.005], [7.325, 0.487, 23.168], [1.754, 7.457, 21.011], [8.436, 5.737, 22.881], [5.951, 7.48, 24.63], [8.319, 7.54, 19.356], [7.322, 3.987, 23.162], [3.042, 0.378, 19.316], [4.658, 2.234, 24.267], [8.324, 0.338, 17.186], [5.912, 2.24, 22.684], [9.74, 7.49, 20.853], [0.701, 7.486, 24.644], [5.912, 9.23, 22.677], [2.073, 3.983, 23.162], [2.074, 0.483, 23.163], [0.41, 2.501, 17.28], [2.945, 3.311, 14.42], [8.663, 9.3, 16.126], [0.571, 6.169, 16.638], [2.807, 0.589, 17.252], [6.976, 4.003, 15.341], [5.395, 7.438, 16.801], [8.48, 7.698, 17.144], [7.788, 4.075, 10.318], [4.244, 9.47, 15.516], [4.532, 0.468, 20.76], [6.961, 9.276, 15.424], [2.464, 9.936, 15.753], [1.688, 5.674, 19.083], [2.819, 7.426, 17.231], [9.636, 3.911, 17.249], [9.47, 5.845, 18.976], [6.871, 4.191, 17.153], [5.632, 0.845, 16.798], [2.364, 0.897, 14.592]]}, "structure_after_r2SCAN": {"cell_angstrom": [10.5, 10.5, 30.0], "elements": "Si O O O O O O Si O Si O O Si O Si Si O O O O O O O Si O Si Si Si O Si O O Si O Si O O O Si Si O O O O O O Si Si O O O O O O Si Si O O O O O Si Si O O O O Si O Si O Si Hf O O Hf O O Hf Hf Hf O O Hf O O Hf O O O O O O Hf Hf O O Hf O O O O O O O O Hf O O Hf O O Hf Hf O O Hf O O O O O O Hf O Hf O O O Hf O O O Hf Hf Hf Hf O O O O O Hf Hf Te Ba Te Ba O Te Ba O O O O O Te O O O O O Ba O", "tags": "11101010101011101001100101010110001111101001011000011100110100110100000121111222111222112121221211121112111222122122121122212111121221212121222211111111111111111111", "positions_angstrom": [[7.36, 4.018, 11.93], [2.485, 10.39, 11.357], [3.226, 6.117, 18.875], [4.388, 4.452, 6.189], [2.491, 7.708, 11.663], [7.135, 4.186, 6.122], [2.359, 2.572, 11.887], [8.097, 5.47, 6.498], [7.004, 2.467, 12.224], [2.338, 1.19, 5.933], [6.407, 1.272, 9.943], [5.652, 2.505, 7.566], [5.61, 7.351, 9.723], [7.024, 6.569, 9.946], [9.99, 5.198, 12.76], [0.326, 8.301, 8.558], [8.2, 8.418, 11.842], [5.387, 7.601, 8.167], [7.51, 8.94, 7.1], [6.652, 10.364, 12.305], [3.858, 5.954, 12.868], [2.685, 3.723, 7.901], [7.8, 0.941, 7.691], [1.462, 3.659, 11.048], [9.202, 10.196, 5.545], [6.194, 1.228, 11.565], [0.176, 9.542, 5.876], [3.21, 6.296, 11.408], [9.549, 5.746, 5.797], [3.19, 1.333, 11.221], [0.214, 5.463, 14.126], [5.148, 8.707, 5.905], [6.307, 1.23, 8.338], [0.181, 9.492, 7.49], [1.736, 8.996, 11.062], [5.72, 5.829, 14.735], [9.585, 8.085, 9.585], [4.372, 6.509, 10.308], [7.354, 5.171, 9.214], [5.132, 10.328, 6.161], [8.474, 4.588, 12.935], [1.743, 5.409, 5.961], [5.978, 4.854, 8.403], [2.291, 5.06, 10.904], [0.517, 6.892, 7.768], [3.382, 1.71, 9.64], [5.454, 6.127, 13.162], [0.481, 6.482, 6.194], [0.49, 7.967, 5.408], [2.345, 2.781, 5.476], [3.814, 0.568, 5.616], [5.824, 8.74, 10.522], [1.613, 8.719, 9.46], [0.172, 3.959, 11.918], [2.765, 4.144, 6.331], [6.256, 7.944, 6.836], [9.906, 6.45, 11.699], [5.954, 7.645, 12.863], [8.501, 5.274, 8.073], [4.629, 1.368, 11.906], [6.557, 0.323, 5.498], [7.849, 10.387, 6.429], [6.646, 8.792, 11.929], [0.251, 8.99, 11.712], [1.267, 0.123, 5.304], [1.097, 2.892, 9.651], [5.297, 0.058, 7.787], [2.272, 2.344, 8.647], [1.971, 1.234, 7.517], [5.749, 4.013, 7.012], [7.004, 6.656, 6.218], [9.591, 7.955, 11.217], [8.864, 2.712, 24.244], [3.487, 7.948, 20.646], [6.025, 4.495, 20.857], [-0.677, 6.198, 20.558], [8.693, 0.968, 20.883], [2.466, 4.46, 24.67], [1.024, 7.959, 23.149], [3.615, 6.209, 24.236], [2.032, 4.484, 19.295], [5.938, 9.726, 18.978], [6.058, 2.627, 19.015], [8.862, 6.211, 24.252], [4.864, 6.21, 22.652], [4.906, 0.959, 24.618], [-0.699, 2.667, 20.634], [0.764, 4.407, 20.968], [7.715, 7.962, 24.679], [5.956, 6.369, 19.031], [7.718, 0.968, 24.678], [0.764, 1.011, 20.984], [7.716, 4.46, 24.674], [3.613, 9.706, 24.242], [-0.629, 9.685, 20.59], [-0.386, 9.704, 22.667], [4.746, 3.205, 15.244], [7.187, 4.617, 19.07], [8.676, 2.422, 18.811], [-0.343, 4.462, 24.617], [6.015, 8.015, 21.002], [3.274, 9.755, 18.883], [8.696, 4.388, 20.533], [2.142, 9.708, 22.855], [8.505, 9.715, 19.067], [0.728, 9.723, 19.107], [1.954, 7.978, 19.189], [7.393, 2.712, 22.855], [-0.342, 0.961, 24.617], [6.279, 7.961, 23.145], [6.08, 4.962, 12.226], [2.466, 7.959, 24.669], [8.865, 9.71, 24.254], [4.584, 6.211, 20.515], [7.392, 9.713, 22.868], [2.138, 6.21, 22.853], [7.307, 0.892, 19.345], [-0.379, 2.71, 22.661], [3.476, 4.449, 20.76], [6.013, 0.933, 20.989], [-0.388, 6.214, 22.665], [2.145, 2.708, 22.86], [4.907, 4.466, 24.617], [4.638, 2.713, 20.5], [2.467, 0.957, 24.673], [4.613, 9.695, 20.53], [0.996, 4.189, 17.059], [0.592, 2.7, 19.003], [3.181, 2.705, 18.939], [6.28, 0.962, 23.15], [0.728, 7.941, 20.984], [7.391, 6.212, 22.864], [4.906, 7.956, 24.613], [7.314, 8.014, 19.355], [6.277, 4.462, 23.145], [2.025, 0.881, 19.319], [3.613, 2.709, 24.249], [7.314, 0.76, 17.119], [4.867, 2.716, 22.666], [8.719, 7.946, 20.843], [-0.344, 7.962, 24.627], [4.867, 9.705, 22.66], [1.028, 4.459, 23.144], [1.03, 0.958, 23.146], [-0.499, 2.918, 17.331], [2.087, 3.539, 14.719], [7.63, 9.693, 16.105], [-0.341, 6.575, 16.675], [1.849, 1.022, 17.195], [6.342, 4.092, 15.503], [4.402, 7.639, 16.724], [7.496, 8.119, 17.143], [7.757, 4.11, 10.354], [3.211, 9.786, 15.483], [3.503, 0.96, 20.748], [5.928, 9.586, 15.44], [1.461, 10.283, 15.783], [0.678, 6.183, 19.079], [1.838, 7.873, 17.209], [8.747, 4.325, 17.197], [8.456, 6.312, 18.958], [6.043, 4.714, 17.182], [4.606, 1.031, 16.897], [1.35, 1.181, 14.55]]}, "run_times": ["melt and quench of 2 cells with the learned potential PET-MAD, 64 runs (164 atoms): 2,436 to 5,922 s each on 4 vCPUs (AMD EPYC, Intel Xeon).", "r²SCAN relaxation, 127 runs (164 atoms): 134 to 1,048 s each on 16 vCPUs (AMD EPYC, Intel Xeon).", "HSE06 single point, 4 runs (164 atoms): 400 to 877 s each on 16 vCPUs (AMD EPYC, Intel Xeon)."]}